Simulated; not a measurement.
{"formula": "KBiHg2F8", "space_group": "Pmmm", "property": "refractive index and optical absorption", "method": {"name": "r²SCAN by independent particles, moved to HSE06's gap, without excitons, local fields, phonons or spin–orbit coupling", "program": "dft", "known_error": "In our tests on 54 crystals with direct gaps over 1.2 eV, it missed the refractive index measured below the gap by 3% on average, while Abbe numbers were about a quarter too high, and absorption near the edge was often only half the measured."}, "notes": ["If p, d or f levels of Bi and Hg form a band edge, spin–orbit coupling mixes them, which can brighten a weak or forbidden transition, though not one that parity forbids, and can shrink the spread between polarisations.", "The onsets rest on HSE06's gap, which is too narrow in such halides, and leave out excitons, which lower a real edge and so take back part of that error. In our tests on five, that gap lay from 1.5 eV under the measured edge of absorption to 0.3 above it.", "Coordinates of k are in the reciprocal axes of the conventional cell."], "caution": "Some of these results are doubtful; see the notes after them.", "values": {"refractive_index_at_long_wavelengths": 1.72, "electronic_permittivity": 2.95, "refractive_index_at_589_nm": 1.75, "refractive_index_at_589_nm_by_polarisation": {"along a": 1.73, "along b": 1.76, "along c": 1.76}, "birefringence_at_long_wavelengths": 0.025, "birefringence_at_589_nm": 0.029, "abbe_number": 31, "onset_of_direct_absorption_at_1_per_μm_eV": 4.43, "onset_above_band_gap_eV": 0.4, "onset_of_direct_absorption_at_10_per_μm_eV": 4.66, "direct_absorption_at_589_nm_per_μm": 0, "efficiency_of_an_ideal_solar_cell_0.5_μm_thick_by_direct_absorption_percent": 0.0}, "structure": {"cell": {"a": 4.045, "b": 5.711, "c": 7.934}, "sites": [["K", "1a", 0, 0, 0], ["Bi", "1c", 0, 0, 0.5], ["Hg", "2t", 0.5, 0.5, 0.2373], ["F", "2o", 0.5, 0.271, 0], ["F", "2p", 0.5, 0.2366, 0.5], ["F", "4u", 0, 0.2612, 0.2769]], "relaxed_in": "r²SCAN", "starting_structure": "a calculated one from the Alexandria database"}, "ground_state": {"method": "r²SCAN", "program": "dft", "energy_above_hull_meV_per_atom": 36, "magnetic_order": "none"}, "notes_on_the_results": {"notes": ["Every transition is moved up by 1.11 eV, which makes the least direct gap 4.43 eV, as in HSE06. The band gap in HSE06 is 4.03 eV, and without phonons nothing is absorbed between the two.", "The transition across r²SCAN's least direct gap, at a point near k = (0, 0.5, 0.09), is weak: its Kane energy 2|p|²/m is 0.78 eV, as a mean over polarisations (0.00 along a, 2.3 along b and 0.00 along c). The first transition at that point whose mean Kane energy is 1 eV or more lies 1.41 eV higher.", "Some polarisation reaches 1 per μm at 4.43 eV, and at 4.77 eV all of them do, a spread of 0.35 eV. By axis, it is first reached at 4.77 eV along a, 4.43 eV along b and 4.60 eV along c.", "Up to 11 eV, the mean ε₂, smoothed by 0.1 eV, has peaks of 1.2 at 4.8 eV, 3.6 at 8.0 eV and 3.1 at 8.6 eV.", "Spin–orbit coupling, which is left out, narrows the least direct gap by 0.10 eV, and may move the onsets by as much.", "The remaining notes are on the crystal's structure and ground state.", "Spin–orbit coupling narrows the gap in r²SCAN little, if at all. In our tests on such compounds of Pb, Bi or Po, that gap was typically 20 to 30% narrower than HSE06's, which may itself be too wide."]}, "run_times": {"this_property": ["HSE06 single point with band energies (12 atoms, 64 k-points, bands at 1 k-point): 34 s on 16 vCPUs (Intel Xeon).", "r²SCAN single point with independent-particle optics (12 atoms, 96 k-points, 48-point k-mesh for the optics, 99 bands, k·p interpolation between the k-points): 61 s on 4 vCPUs (Intel Xeon).", "r²SCAN single point with independent-particle optics (12 atoms, 96 k-points, 1 k-point for the optics, 20 empty bands): 21 s on 4 vCPUs (Intel Xeon).", "Together these used 15 vCPU-minutes."]}}